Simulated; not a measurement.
{"formula": "Dy2O3", "space_group": "Ia-3", "property": "a dopant's or impurity's charge states, levels and formation energy", "of": {"defect": "interstitial Ti"}, "series": ["Guests between the atoms in Dy2O3 (Ia-3)", "Ti between the atoms in different crystals"], "results": {"r²SCAN": {"method": {"name": "r²SCAN supercell at one k-point, searched from several starting structures in PBEsol, with more supplied afterwards, corrected for its size, and set against HSE06's band edges, with the energies of the states that are stable or nearly so from a larger supercell of 160 atoms", "program": "VASP 6.6.1 for the supercells and the alignment of the band edges, and our DFT code for the host's permittivities, gap in HSE06 and competing phases, with our own scripts for the search, the relaxations and the size correction", "known_error": "As it's run here, against 10 measured levels of interstitials (all in Si or Ge), this method was 0.08 eV off on average, or 7% of the gap (18% at worst), where guessing mid-gap is 27% off. Any that it didn't find in the gap (2) count as at its edge. That passed our mark. The tests of the method as it's run here weren't blind: the calculation, and our rules for which values count, were refined after results on those cases had been seen, though nothing was fitted to them. Formation energies were checked only for 8 interstitial 3d metals in Si, and were 0.43 eV (16%) from measured ones on average, and mostly too low.", "formation_energies": "They are VASP's, all lowered by 0.23 eV, which is our DFT code's difference from it on single points at a charge of +3, each with its own elements. That is because VASP's PAW files here are lighter. For these runs in our DFT code, VASP's structures were stretched evenly by 0.67% in length, to its own lattice for this crystal. At a charge of +4 the shifted energy still lies about 0.15 eV above our DFT code's."}, "values": {"host_band_gap_in_HSE06_eV": 5.45, "stable_charges": [4, 3, 2, 1, 0, -1], "transition_levels": [{"charges": "+4/+3", "above_valence_band_eV": 2.59, "below_conduction_band_eV": 2.87}, {"charges": "+3/+2", "above_valence_band_eV": 2.93, "below_conduction_band_eV": 2.52}, {"charges": "+2/+1", "above_valence_band_eV": 4.01, "below_conduction_band_eV": 1.44}, {"charges": "+1/0", "above_valence_band_eV": 5.06, "below_conduction_band_eV": 0.39}, {"charges": "0/-1", "above_valence_band_eV": 5.22, "below_conduction_band_eV": 0.23}], "formation_energy_with_fermi_level_at_valence_band_top_eV": {"+4": -10.8, "+3": -8.21, "+2": -5.28, "+1": -1.27, "0": 3.79, "-1": 9.01, "-2": 15.42}, "formation_energy_with_fermi_level_in_mid_gap_eV": -0.04, "growth_for_these_energies": {"favours_the_defect": "most", "chemical_potentials_from_elements_at_0_K_eV": {"Ti": 0.0}, "in_equilibrium_with": ["elemental Ti"]}, "unpaired_electrons": {"+4": 0, "+3": 1, "+2": 2, "+1": 3, "0": 2, "-1": 1}, "capture_of_a_carrier": {"charge_before": 4, "captures": "electron", "zero_phonon_line_eV": 2.87, "relaxation_energy_eV": 1.23, "mean_phonon_energy_meV": null, "huang_rhys_factor": null, "classical_barrier_to_nonradiative_capture_eV": null, "emission_peak_if_radiative_eV": 1.63, "emission_width_at_300_K_eV": 0.74}}, "bader_charges": {"method": "Bader's partition of r²SCAN's density in our DFT code, on VASP's structures and spins, in units of e. They are usually much smaller than formal charges. For these runs in our DFT code, VASP's structures were stretched evenly by 0.67% in length, to its own lattice for this crystal.", "by_the_cell's_charge": {"+4": {"guest": 2.13, "nearest_neighbours": [{"element": "O", "count": 4, "mean_charge": -1.3, "in_the_perfect_crystal": -1.44}]}, "+3": {"guest": 1.9, "nearest_neighbours": [{"element": "O", "count": 6, "mean_charge": -1.4, "in_the_perfect_crystal": -1.44}]}, "+2": {"guest": 1.55, "nearest_neighbours": [{"element": "O", "count": 6, "mean_charge": -1.43, "in_the_perfect_crystal": -1.44}]}, "+1": {"guest": 1.11, "nearest_neighbours": [{"element": "O", "count": 6, "mean_charge": -1.45, "in_the_perfect_crystal": -1.44}]}, "0": {"guest": 1.11, "nearest_neighbours": [{"element": "O", "count": 6, "mean_charge": -1.45, "in_the_perfect_crystal": -1.44}]}, "−1": {"guest": 1.12, "nearest_neighbours": [{"element": "O", "count": 6, "mean_charge": -1.46, "in_the_perfect_crystal": -1.44}]}}}, "second_code": {"method": "Our DFT code repeated the stable states in r²SCAN as single points on VASP's structures and spins, with its own PAW files and its own energies of the elements. It then searched each for a lower electronic state, with the spin free and the atoms held. The structures, the band edges, any change in a larger supercell and any hydrogen-like estimate are taken from the first calculation, so those aren't checked. For these runs in our DFT code, VASP's structures were stretched evenly by 0.67% in length, to its own lattice for this crystal.", "levels_above_valence_band": {"(+4/+3)": {"VASP_eV": 2.59, "dft_eV": 2.74, "difference_as_percent_of_the_gap": 2.8}, "(+3/+2)": {"VASP_eV": 2.93, "dft_eV": 2.97, "difference_as_percent_of_the_gap": 0.6}, "(+2/+1)": {"VASP_eV": 4.01, "dft_eV": 4.01, "difference_as_percent_of_the_gap": 0.0}, "(+1/0)": {"VASP_eV": 5.06, "dft_eV": 4.97, "difference_as_percent_of_the_gap": -1.6}, "(0/−1)": {"VASP_eV": 5.22, "dft_eV": 5.13, "difference_as_percent_of_the_gap": -1.7}}, "formation_energy_from_the_elements_in_mid_gap": {"dft_eV": -0.04, "difference_as_percent": -118.4}, "search_by_charge": {"+4": "It found no state more than 0.05 eV lower.", "+3": "It found no state more than 0.05 eV lower.", "+2": "It found no state more than 0.05 eV lower.", "+1": "It found no state more than 0.05 eV lower.", "0": "It found no state more than 0.05 eV lower.", "−1": "It found no state more than 0.05 eV lower."}}, "g0w0": {"method": "Our DFT code ran G₀W₀ from r²SCAN, without spin–orbit coupling, on the host's own cell, with a k-mesh of 2×2×2, and on the defect's closed shells, with the supercell's 80 sites and one k-point. A closed shell's quasiparticle gives the level with the atoms held, and our own code corrects that for the cell's size, taking its charge as a point. VASP's energy of the relaxation that follows is added where an electron leaves, and subtracted where one arrives. A level that takes several electrons at once is the mean of its steps. These levels weren't converged in the cell's size or checked against measurements, and a d or f level can depend strongly on the functional from which G₀W₀ starts.", "host's_gap_eV": 5.9, "levels": {"(+4/+3)": {"r²SCAN's_level_as_percent_of_HSE06's_gap": 47, "G₀W₀'s_level_above_its_valence_band_eV": 2.68, "as_percent_of_its_gap": 45, "steps": [{"from_charge": 4, "to_charge": 3, "G₀W₀'s_level_with_the_atoms_held_eV": 3.85, "r²SCAN's_relaxation_energy_eV": 1.23, "change_in_a_larger_supercell_eV": 0.06}]}}}}, "HSE06": {"method": {"name": "HSE06 supercell at one k-point, with the atoms relaxed from where r²SCAN left them after a search in PBEsol, and also from where the other hybrid did, and from the structures that were supplied afterwards, and corrected for its size, with r²SCAN's changes of energy in a larger supercell of 160 atoms", "program": "Our DFT code, after the semilocal runs in VASP 6.6.1, with our own scripts for the search, the relaxations and the size correction", "known_error": "As it's run here, against 9 measured levels of interstitials (all in Si or Ge), this method was 0.13 eV off on average, or 12% of the gap (28% at worst), where guessing mid-gap is 26% off. Any that it didn't find in the gap (2) count as at its edge. That missed our pass mark, since it lacked over a fifth of the levels. It gave no value for 1 more. The tests of the method as it's run here weren't blind: the calculation, and our rules for which values count, were refined after results on those cases had been seen, though nothing was fitted to them."}, "values": {"host_band_gap_eV": 5.46, "stable_charges": [4, 3, 2, 1, 0, -1], "transition_levels": [{"charges": "+4/+3", "above_valence_band_eV": 2.44, "below_conduction_band_eV": 3.02}, {"charges": "+3/+2", "above_valence_band_eV": 2.92, "below_conduction_band_eV": 2.54}, {"charges": "+2/+1", "above_valence_band_eV": 4.07, "below_conduction_band_eV": 1.39}, {"charges": "+1/0", "above_valence_band_eV": 5.05, "below_conduction_band_eV": 0.41}, {"charges": "0/-1", "above_valence_band_eV": 5.2, "below_conduction_band_eV": 0.26}], "capture_of_a_carrier": {"charge_before": 2, "captures": "hole", "zero_phonon_line_eV": 2.92, "relaxation_energy_eV": 1.24, "mean_phonon_energy_meV": 56, "huang_rhys_factor": 22.3, "classical_barrier_to_nonradiative_capture_eV": 0.57, "emission_peak_if_radiative_eV": 1.68, "emission_width_at_300_K_eV": 0.7}}}, "DD-RSH-CAM": {"method": {"name": "DD-RSH-CAM supercell at one k-point, with the atoms relaxed from where r²SCAN left them after a search in PBEsol, and also from where the other hybrid did, and from the structures that were supplied afterwards, and corrected for its size, with r²SCAN's changes of energy in a larger supercell of 160 atoms", "program": "Our DFT code, after the semilocal runs in VASP 6.6.1, with our own scripts for the search, the relaxations and the size correction", "known_error": "As it's run here, against 9 measured levels of interstitials (all in Si or Ge), this method was 0.23 eV off on average, or 20% of the gap (54% at worst), and mostly too high, where guessing mid-gap is 26% off. Any that it didn't find in the gap (2) count as at its edge. That missed our pass mark, since it lacked over a fifth of the levels. It gave no value for 1 more. The tests of the method as it's run here weren't blind: the calculation, and our rules for which values count, were refined after results on those cases had been seen, though nothing was fitted to them."}, "values": {"host_band_gap_eV": 6.73, "stable_charges": [4, 3, 2, 1, 0, -1, -2], "transition_levels": [{"charges": "+4/+3", "above_valence_band_eV": 3.14, "below_conduction_band_eV": 3.59}, {"charges": "+3/+2", "above_valence_band_eV": 3.86, "below_conduction_band_eV": 2.86}, {"charges": "+2/+1", "above_valence_band_eV": 5.24, "below_conduction_band_eV": 1.49}, {"charges": "+1/0", "above_valence_band_eV": 5.8, "below_conduction_band_eV": 0.92}, {"charges": "0/-1", "above_valence_band_eV": 6.33, "below_conduction_band_eV": 0.4}, {"charges": "-1/-2", "above_valence_band_eV": 6.47, "below_conduction_band_eV": 0.26}], "capture_of_a_carrier": {"charge_before": 4, "captures": "electron", "zero_phonon_line_eV": 3.59, "relaxation_energy_eV": 1.53, "mean_phonon_energy_meV": null, "huang_rhys_factor": null, "classical_barrier_to_nonradiative_capture_eV": null, "emission_peak_if_radiative_eV": 2.06, "emission_width_at_300_K_eV": 0.86}}}}, "formation_energy_from_the_elements_in_mid_gap": {"about": "The guest comes from its element at 0 K, and any atom that it replaces returns to its own, so no compound limits their chemical potentials. The Fermi level is in the middle of HSE06's gap, and each method has its own lowest charge there. The elements have r²SCAN's structures and magnetic orders in each method, but for weak moments and moves worth under 0.05 eV, and any change that r²SCAN found in a larger supercell is added in each, unless the notes on HSE06 say otherwise. Unless it's noted otherwise, the r²SCAN and rev-vdW-DF2 values are VASP's, shifted by our DFT code's difference from it on single points in r²SCAN. The HSE06 value comes from the same code and supercells as its levels, with no dispersion forces. The rev-vdW-DF2 value comes from single points in VASP on r²SCAN's structures and spins, at each charge within 0.5 eV of the lowest in r²SCAN. HSE06's and rev-vdW-DF2's formation energies haven't been checked against measurements. The shift of VASP's values is 0.23 eV downwards.", "r²SCAN": {"program": "VASP, shifted towards our DFT code", "charge": 3, "energy_eV": -0.04}, "HSE06": {"no_value": "It isn't settled in this method."}, "rev-vdW-DF2": {"program": "VASP, shifted towards our DFT code", "charge": 3, "energy_eV": 0.41}, "agreement": {"on_the_sign": "too near zero to tell", "spread_eV": 0.45, "spread_as_percent_of_the_mean_size": 200}}, "explaining_quantities": {"about": "These are for the first supercell, and the charges that came out stable, except those whose energy is only an estimate. Each functional relaxes from the last one's structure, and stops once it's predicted to gain under 8 meV more (16 in r²SCAN, after its first step), so distances may be a few hundredths of an Å off its own minimum, or still the last one's. One k-point can split bonds that should be equal, by as much as 6% for a soft centre in a narrow gap, and so a splitting of that size doesn't show a real distortion. A guest's move off its site may be false too. Orbitals are Kohn–Sham ones at the supercell's one k-point, which misses the band edges, and count from that functional's own valence-band top with no correction for the cell's charge, so they aren't transition levels. The nearest atoms needn't all be bonded.", "host_band_edges_on_r²SCAN's_structure_with_the_mean_potentials_aligned": {"r²SCAN": {"valence_band_top_eV": 0.0, "conduction_band_bottom_eV": 4.52}, "HSE06": {"valence_band_top_eV": -0.75, "conduction_band_bottom_eV": 4.7}}, "host_static_permittivity_in_r²SCAN_principal_values": [12.7, 12.7, 12.7], "r²SCAN": {"moments_and_shares": "within VASP's atomic spheres", "by_charge": {"+4": {"no_atom_moved_in_this_functional": true, "nearest_atoms_Å": {"O": [1.82, 1.82, 1.87, 1.87]}, "largest_move_of_a_host_atom_Å": 0.47, "the_cell's_moment_μB": 0, "highest_filled_orbital": {"eV": -0.17, "percent_on_the_guest": 0}, "lowest_empty_orbital": {"eV": 3.02, "percent_on_the_guest": 72}}, "+3": {"nearest_atoms_Å": {"O": [2.0, 2.0, 2.12, 2.12, 2.12, 2.12]}, "largest_move_of_a_host_atom_Å": 0.41, "the_cell's_moment_μB": 1, "moment_on_the_guest_μB": 0.79, "highest_filled_orbital": {"eV": 2.37, "percent_on_the_guest": 75}, "lowest_empty_orbital": {"eV": 3.18, "percent_on_the_guest": 72}}, "+2": {"nearest_atoms_Å": {"O": [2.17, 2.17, 2.17, 2.18, 2.18, 2.18]}, "largest_move_of_a_host_atom_Å": 0.21, "the_cell's_moment_μB": 2, "moment_on_the_guest_μB": 1.47, "highest_filled_orbital": {"eV": 2.59, "percent_on_the_guest": 72}, "lowest_empty_orbital": {"eV": 3.94, "percent_on_the_guest": 78}}, "+1": {"nearest_atoms_Å": {"O": [2.25, 2.25, 2.25, 2.26, 2.26, 2.25], "Dy": [2.8, 2.8, 2.81, 2.8, 2.8, 2.81]}, "largest_move_of_a_host_atom_Å": 0.14, "the_cell's_moment_μB": 3, "moment_on_the_guest_μB": 1.96, "highest_filled_orbital": {"eV": 3.35, "percent_on_the_guest": 72}, "lowest_empty_orbital": {"eV": 4.79, "percent_on_the_guest": 2}}, "0": {"nearest_atoms_Å": {"O": [2.2, 2.24, 2.26, 2.26, 2.27, 2.28]}, "largest_move_of_a_host_atom_Å": 0.26, "the_cell's_moment_μB": 2, "moment_on_the_guest_μB": 1.93, "highest_filled_orbital": {"eV": 3.78, "percent_on_the_guest": 1}, "lowest_empty_orbital": {"eV": 4.75, "percent_on_the_guest": 2}}, "-1": {"nearest_atoms_Å": {"O": [2.21, 2.21, 2.24, 2.25, 2.27, 2.28]}, "largest_move_of_a_host_atom_Å": 0.26, "the_cell's_moment_μB": 1, "moment_on_the_guest_μB": 1.92, "highest_filled_orbital": {"eV": 3.73, "percent_on_the_guest": 1}, "lowest_empty_orbital": {"eV": 4.68, "percent_on_the_guest": 1}}}}, "HSE06": {"moments_and_shares": "Hirshfeld's and Voronoi's, in our DFT code", "by_charge": {"+4": {"nearest_atoms_Å": {"O": [1.8, 1.8, 1.85, 1.85]}, "largest_move_of_a_host_atom_Å": 0.49, "the_cell's_moment_μB": 0, "highest_filled_orbital": {"eV": -0.17, "percent_on_the_guest": 0}, "lowest_empty_orbital": {"eV": 4.42, "percent_on_the_guest": 59}}, "+3": {"nearest_atoms_Å": {"O": [1.99, 1.99, 2.12, 2.12, 2.12, 2.12]}, "largest_move_of_a_host_atom_Å": 0.42, "the_cell's_moment_μB": 1, "moment_on_the_guest_μB": 0.77, "highest_filled_orbital": {"eV": 2.02, "percent_on_the_guest": 67}, "lowest_empty_orbital": {"eV": 4.55, "percent_on_the_guest": 55}}, "+2": {"nearest_atoms_Å": {"O": [2.17, 2.17, 2.17, 2.17, 2.17, 2.17]}, "largest_move_of_a_host_atom_Å": 0.21, "the_cell's_moment_μB": 2, "moment_on_the_guest_μB": 1.43, "highest_filled_orbital": {"eV": 2.58, "percent_on_the_guest": 66}, "lowest_empty_orbital": {"eV": 5.39, "percent_on_the_guest": 54}}, "+1": {"nearest_atoms_Å": {"O": [2.25, 2.25, 2.25, 2.25, 2.25, 2.25], "Dy": [2.81, 2.81, 2.81, 2.81, 2.81, 2.81]}, "largest_move_of_a_host_atom_Å": 0.14, "the_cell's_moment_μB": 3, "moment_on_the_guest_μB": 1.95, "highest_filled_orbital": {"eV": 3.73, "percent_on_the_guest": 63}, "lowest_empty_orbital": {"eV": 5.75, "percent_on_the_guest": 1}}, "0": {"nearest_atoms_Å": {"O": [2.2, 2.23, 2.26, 2.26, 2.27, 2.27]}, "largest_move_of_a_host_atom_Å": 0.26, "the_cell's_moment_μB": 2, "moment_on_the_guest_μB": 1.93, "highest_filled_orbital": {"eV": 4.23, "percent_on_the_guest": 0}, "lowest_empty_orbital": {"eV": 5.71, "percent_on_the_guest": 1}}, "-1": {"nearest_atoms_Å": {"O": [2.2, 2.21, 2.23, 2.25, 2.27, 2.27]}, "largest_move_of_a_host_atom_Å": 0.25, "the_cell's_moment_μB": 1, "moment_on_the_guest_μB": 1.93, "highest_filled_orbital": {"eV": 4.23, "percent_on_the_guest": 0}, "lowest_empty_orbital": {"eV": 5.66, "percent_on_the_guest": 1}}}}, "DD-RSH-CAM": {"moments_and_shares": "Hirshfeld's and Voronoi's, in our DFT code", "by_charge": {"+4": {"nearest_atoms_Å": {"O": [1.79, 1.79, 1.83, 1.83]}, "largest_move_of_a_host_atom_Å": 0.5, "the_cell's_moment_μB": 0, "highest_filled_orbital": {"eV": -0.16, "percent_on_the_guest": 0}, "lowest_empty_orbital": {"eV": 6.13, "percent_on_the_guest": 54}}, "+3": {"nearest_atoms_Å": {"O": [1.98, 1.98, 2.1, 2.1, 2.11, 2.11]}, "largest_move_of_a_host_atom_Å": 0.43, "the_cell's_moment_μB": 1, "moment_on_the_guest_μB": 0.81, "highest_filled_orbital": {"eV": 1.65, "percent_on_the_guest": 67}, "lowest_empty_orbital": {"eV": 6.34, "percent_on_the_guest": 45}}, "+2": {"nearest_atoms_Å": {"O": [2.17, 2.17, 2.17, 2.17, 2.17, 2.17]}, "largest_move_of_a_host_atom_Å": 0.21, "the_cell's_moment_μB": 2, "moment_on_the_guest_μB": 1.5, "highest_filled_orbital": {"eV": 2.46, "percent_on_the_guest": 69}, "lowest_empty_orbital": {"eV": 6.96, "percent_on_the_guest": 6}}, "+1": {"nearest_atoms_Å": {"O": [2.25, 2.25, 2.25, 2.25, 2.25, 2.25], "Dy": [2.8, 2.8, 2.8, 2.8, 2.8, 2.8]}, "largest_move_of_a_host_atom_Å": 0.13, "the_cell's_moment_μB": 3, "moment_on_the_guest_μB": 2.0, "highest_filled_orbital": {"eV": 4.13, "percent_on_the_guest": 63}, "lowest_empty_orbital": {"eV": 7.07, "percent_on_the_guest": 1}}, "0": {"nearest_atoms_Å": {"O": [2.2, 2.23, 2.26, 2.26, 2.27, 2.27]}, "largest_move_of_a_host_atom_Å": 0.26, "the_cell's_moment_μB": 2, "moment_on_the_guest_μB": 1.99, "highest_filled_orbital": {"eV": 4.71, "percent_on_the_guest": 0}, "lowest_empty_orbital": {"eV": 7.02, "percent_on_the_guest": 1}}, "-1": {"nearest_atoms_Å": {"O": [2.2, 2.21, 2.24, 2.25, 2.27, 2.27]}, "largest_move_of_a_host_atom_Å": 0.24, "the_cell's_moment_μB": 1, "moment_on_the_guest_μB": 1.98, "highest_filled_orbital": {"eV": 4.74, "percent_on_the_guest": 0}, "lowest_empty_orbital": {"eV": 6.98, "percent_on_the_guest": 1}}, "-2": {"nearest_atoms_Å": {"O": [2.16, 2.19, 2.22, 2.33, 2.35, 2.35]}, "largest_move_of_a_host_atom_Å": 0.29, "the_cell's_moment_μB": 4, "moment_on_the_guest_μB": 1.79, "highest_filled_orbital": {"eV": 5.03, "percent_on_the_guest": 14}, "lowest_empty_orbital": {"eV": 7.05, "percent_on_the_guest": 1}}}}}, "structure": {"host": {"relaxed_in": "r²SCAN", "relaxed_by": "VASP 6.6.1", "cell": {"a": 10.599}, "sites": [["Dy", "8a", 0, 0, 0], ["Dy", "24d", 0.2823, 0, 0.25], ["O", "48e", 0.0986, 0.1412, 0.6295]], "starting_structure": "a calculated one from the Materials Project"}, "defect_in_r²SCAN": {"supercell_vectors_Å": [[0.0, 0.0, -10.599], [0.0, 10.599, 0.0], [10.599, 0.0, 0.0]], "the_16_nearest_atoms_from_the_guest_by_charge_Å": {"+4": [["O", 1.17, 0.94, 1.02], ["O", 1.17, -0.95, -1.03], ["O", -0.82, -1.24, 1.14], ["O", -0.82, 1.23, -1.15], ["O", -1.59, 1.34, 1.44], ["O", -1.59, -1.35, -1.46], ["Dy", -2.75, -0.01, -0.01], ["Dy", -0.17, 2.93, 0.35], ["Dy", -0.17, -2.93, -0.36], ["Dy", -0.21, 0.09, 2.95], ["Dy", -0.21, -0.11, -2.96], ["Dy", 3.07, -0.01, -0.01], ["O", 1.33, -1.32, 3.7], ["O", 0.88, 3.85, -1.3], ["O", 1.33, 1.31, -3.71], ["O", 0.88, -3.85, 1.29]], "+3": [["O", -1.37, -0.83, -1.21], ["O", 1.37, 0.83, 1.21], ["O", 0.96, 1.23, -1.44], ["O", -0.96, -1.23, 1.44], ["O", -1.26, 1.41, 0.97], ["O", 1.26, -1.41, -0.97], ["Dy", 0.28, 2.84, 0.0], ["Dy", -0.28, -2.84, 0.0], ["Dy", 2.89, 0.0, -0.32], ["Dy", -2.89, 0.0, 0.32], ["Dy", -0.05, 0.28, 2.9], ["Dy", 0.05, -0.28, -2.9], ["O", -1.3, 3.76, -1.15], ["O", -1.14, 1.31, -3.76], ["O", -3.76, 1.15, -1.3], ["O", 1.14, -1.31, 3.76]], "+2": [["O", 1.26, -1.46, -1.01], ["O", -1.25, 1.46, 1.01], ["O", 1.01, 1.25, -1.46], ["O", -1.46, -1.01, -1.26], ["O", 1.46, 1.01, 1.26], ["O", -1.01, -1.26, 1.46], ["Dy", -0.32, -2.83, -0.02], ["Dy", 0.32, 2.83, 0.02], ["Dy", -2.83, -0.02, 0.32], ["Dy", 0.02, -0.32, -2.83], ["Dy", -0.02, 0.32, 2.83], ["Dy", 2.83, 0.02, -0.32], ["O", -3.73, 1.15, -1.3], ["O", -1.29, 3.73, -1.15], ["O", 3.74, -1.15, 1.3], ["O", 1.3, -3.74, 1.15]], "+1": [["O", -1.26, 1.5, 1.12], ["O", 1.12, 1.26, -1.5], ["O", -1.5, -1.12, -1.26], ["O", 1.5, 1.11, 1.26], ["O", 1.26, -1.5, -1.12], ["O", -1.12, -1.26, 1.5], ["Dy", 0.32, 2.79, 0.01], ["Dy", 0.01, -0.32, -2.79], ["Dy", -0.32, -2.79, -0.01], ["Dy", -0.01, 0.32, 2.79], ["Dy", -2.79, -0.01, 0.32], ["Dy", 2.79, 0.01, -0.32], ["O", -1.29, 3.73, -1.15], ["O", -3.73, 1.15, -1.29], ["O", -1.15, 1.29, -3.73], ["O", 1.3, -3.73, 1.15]], "0": [["O", 1.26, -1.44, -1.09], ["O", -1.08, -1.25, 1.5], ["O", -1.49, -1.15, -1.26], ["O", 1.51, 1.11, 1.26], ["O", -1.25, 1.51, 1.15], ["O", 1.15, 1.25, -1.51], ["Dy", -2.77, 0.0, 0.32], ["Dy", 0.34, 2.78, 0.01], ["Dy", 0.01, -0.31, -2.79], ["Dy", -0.01, 0.34, 2.8], ["Dy", 2.81, 0.02, -0.33], ["Dy", -0.25, -2.87, -0.1], ["O", 1.29, -3.67, 1.26], ["O", -3.72, 1.16, -1.3], ["O", -1.27, 3.74, -1.14], ["O", -1.14, 1.31, -3.73]], "-1": [["O", 1.27, -1.43, -1.11], ["O", 1.11, 1.26, -1.44], ["O", -1.49, -1.1, -1.26], ["O", -1.1, -1.25, 1.51], ["O", -1.25, 1.52, 1.14], ["O", 1.52, 1.13, 1.26], ["Dy", -2.78, 0.0, 0.34], ["Dy", 0.0, 0.35, 2.79], ["Dy", 0.34, 2.8, 0.02], ["Dy", 2.81, 0.02, -0.31], ["Dy", -0.24, -2.84, -0.09], ["Dy", 0.11, -0.24, -2.86], ["O", 1.29, -3.65, 1.28], ["O", -1.25, 1.3, -3.67], ["O", -3.72, 1.17, -1.27], ["O", -1.28, 3.75, -1.12]]}}}, "notes": {"on all the methods": ["Charges from +4 to −2 were calculated, in a supercell of 80 atoms whose images lie 10.6 Å apart. There, at one mean-value k-point, away from Γ, VASP relaxed 103 defect structures with PBEsol, and then, with r²SCAN, the best at each charge that the defect held. A relaxation stops, often at its first step in the second functional, once it is predicted to gain under 4 meV more in the first or 8 meV in the second (16 after its first step), and that gain is counted. One that runs out of steps may have up to 50 meV left. The size correction (after Kumagai and Oba) uses a static permittivity of 12.7. Of the structures in PBEsol, 72 began from random places, at charges of +4, +3, +2, +1, 0 and −1. Where PBEsol left other forms near the best there, the lowest few were relaxed in r²SCAN too. Last, four in PBEsol began from the best structure of a nearby charge. That stage found no clearly lower state that is counted. Since the first supercell's size can decide between close structures, one more of them, at a charge of +4, was relaxed in r²SCAN in a larger one too. No clearly lower state came of that. After all that, two more structures were supplied, since other runs of ours suggested a lower state or a further stable charge. At 0 there was one that we had relaxed from the structure that was supplied at the next charge. At −1 there was one that we had relaxed from a starting structure with opposed moments. Each was relaxed in r²SCAN in the first supercell and, if it was sound there, in the larger one, which decides. That lowered r²SCAN's own state by 0.17 eV at 0 and 0.62 eV at −1.", "But for what was supplied, only its likeliest places and some random ones were calculated, so a lower one may have been missed.", "A guest that takes a host atom's site, and leaves that atom between the others, can count as this defect too, but the search often misses such forms. The values aren't compared with those of the two as separate defects, which may cost less.", "Only the nearest neighbours are listed, so longer bonds may be left out.", "Every value leaves out spin–orbit coupling, which in r²SCAN narrows the host's gap by 0.02 eV (0%).", "The host was relaxed with its symmetry kept. On a coarser k-mesh that both codes took, VASP's gap with the supercell's PAW files differs from our DFT code's in HSE06 by +0.041 eV (+0.7%), and in DD-RSH-CAM by +0.044 eV (+0.7%). The conduction-band bottom is set by our DFT code's gap, so depths below it from VASP's cells would change by as much against VASP's own.", "DD-RSH-CAM's share of exact exchange comes from the electronic permittivity in r²SCAN, and wasn't made self-consistent. Fitted to the screening in the random-phase approximation on r²SCAN's bands, its inverse range is 1.41 Å⁻¹.", "The search can still miss a lower structure. In 91 settled defects of a random sample, twelve further random starting structures at each charge that they held lowered the least energy at some Fermi level by over 0.1 eV in 11, in r²SCAN's first supercell. The median of those falls was 0.4 eV (17% of the gap), and the largest 1.9 eV. Counting unstable charges too, 27 of 424 states fell by over 0.1 eV. This record's values include no such further random structures.", "Our DFT code ran the hybrids, and any G₀W₀, on VASP's lattice, where its own r²SCAN has this crystal under a pressure of 3.3 GPa. ", "To scale any error here, 0.1 eV is 1.8% of this crystal's gap in HSE06. The tests and other runs of ours that the methods' notes cite mostly used earlier builds of the programs."], "on r²SCAN": ["Aligned by the mean electrostatic potential, HSE06's valence-band top lies 0.75 eV below r²SCAN's, and its conduction-band bottom 0.18 eV above r²SCAN's, whose gap is 4.52 eV with the supercell's settings. The 4f electrons of Dy are held in the core, so any band edge, level or trapping that they would bring is left out. Unless it is said below, a deep level stays put while those edges move, so its depth changes by that edge's shift.", "With r²SCAN, VASP also relaxed the states that are stable or nearly so in a larger supercell, of 160 atoms whose images lie 15.0 Å apart, and corrected them likewise. That changed their energies by +0.02 eV at +4, +0.08 eV at +3, +0.02 eV at +2, −0.03 eV at +1, −0.03 eV at 0 and −0.02 eV at −1. One more state was run in that cell, but at a charge of −1 in a form that isn't r²SCAN's stable one, a carrier that was held in the first cell didn't stay localised there by our test, which can be too strict, so its energy is less sure. The results include those changes, while the structures and the relaxation that follows a capture are the first cell's. Any other charge takes the change of the nearest one that was repeated. Counting from the valence-band top, the first cell alone gave (+4/+3) at 2.53 eV; (+3/+2) at 2.99 eV; (+2/+1) at 4.06 eV; (+1/0) at 5.06 eV; (0/−1) at 5.22 eV.", "At a charge of +4, it has 4 O at 1.82 to 1.87 Å. At a charge of +3, with one unpaired electron and 83% of the atoms' spin on one Ti, it has 6 O at 2.00 to 2.12 Å. At a charge of +2, with two unpaired electrons and 77% of the atoms' spin on one Ti, it has 6 O at 2.18 Å. At a charge of +1, with three unpaired electrons and 74% of the atoms' spin on one Ti, it has 6 O at 2.25 Å. At a charge of 0, with two unpaired electrons and 64% of the atoms' spin on one Ti, it has 6 O at 2.20 to 2.28 Å.", "At a charge of +4 the defect can capture an electron from the conduction-band bottom, which frees 2.87 eV. The atoms then rearrange, by 28.3 amu^½ Å in mass-weighted distance, and give 1.23 eV to phonons, so the emission peaks at 1.63 eV. Of that relaxation, 0.42 eV is the correction for the cell's size, mostly for the ions' polarisation beyond it. The motion and its forces are only those within the cell. An atom moves by 1.5 Å or more, even to the nearest copy of the final structure. Any error in HSE06's gap passes into these energies. One pair of parabolas doesn't describe so long a move, so the phonons' energy, the Huang–Rhys factor and the barrier can't be trusted. This isn't the light of a transition within Ti's own d or f shells, which wasn't calculated. In our tests of an earlier version of this method in GaN, emission peaks were 0.15 to 0.9 eV too low, or 4 to 26% of its gap.", "Where Ti has a partly filled d or f shell, its levels are less sure, since r²SCAN misplaces such a shell.", "With the Fermi level less than 2.74 eV above the valence-band top its energy is below zero, so it would form until it had pushed the Fermi level back.", "The size correction reaches 2.7 eV in the first supercell, so the energy at a charge of +4 and +3 is less sure. The charge 0 is stable by only 0.08 eV, which is within this method's error, so it may not be stable at all. Its structure at a charge of −1 isn't described here, and may differ by bonds that are broken or made. HSE06 often makes so wide a gap too narrow, by a few tenths of an eV or, in the widest, by over 2 eV, so levels may lie further from one edge or both than is given, and one just inside the true gap may be missed. The edges' error also passes into the formation energies of charged states, and of those with a shallow or localised carrier.", "The chemical potentials rest on energies at 0 K in r²SCAN, by our DFT code, of the elements, the host and any competing phases, each relaxed within its symmetry and searched for lower magnetic states in small cells. Those phases were picked from lists of known and predicted crystals by earlier calculations and learned potentials' estimates, so one may have been missed. Unmeasured cells that seem to be only the host with a little of the guest weren't counted.", "In our DFT code's runs too the 4f electrons of Dy were held in the core, which can put a potential that is counted from the metal some tenths of an eV off."], "on HSE06": ["Our DFT code then relaxed the perfect cell and eleven of the defect's structures in HSE06, on the same lattice. The perfect cell's atoms hardly moved. The valence-band top and the gap of 5.46 eV are HSE06's by our DFT code for the crystal's own cell, whose atoms were relaxed likewise, but on a k-mesh and with its symmetry kept. That widened the gap by 0.01 eV. The 4f electrons of Dy are held in the core, so any band edge, level or trapping that they would bring is left out.", "At each structure's end our DFT code searched for a lower electronic state, with the net spin free. The atoms were held in that search, so it can miss a state that is lower only once they have moved. For the states that count it found none more than 0.03 eV lower.", "At a charge of −1 the defect was also relaxed from the structure and spin that it has in DD-RSH-CAM, which gave a lower state than it had until then. At a charge of −2 the defect was also relaxed from the structure and spin that it has in DD-RSH-CAM, which gave the state that counts, whose gain on relaxing is from there. Last, this hybrid relaxed the defect straight from each supplied structure. At 0 and −1 that gave the state that counts, whose gain on relaxing is from there.", "With r²SCAN, VASP also relaxed the states that are stable or nearly so in a larger supercell, of 160 atoms whose images lie 15.0 Å apart, and corrected them likewise. That changed their energies by +0.02 eV at +4, +0.08 eV at +3, +0.02 eV at +2, −0.03 eV at +1, −0.03 eV at 0 and −0.02 eV at −1. One more state was run in that cell, but at a charge of −1 in a form that isn't r²SCAN's stable one, a carrier that was held in the first cell didn't stay localised there by our test, which can be too strict, so its energy is less sure. HSE06 wasn't run in that cell, and its energies at those charges are given the same changes. Any other charge takes the change of the nearest one that was repeated.", "As the Fermi level rises through the gap, the defect's charge goes from +4 to +3, then +2, then +1, then 0, then −1. (+4/+3) lies 2.44 eV above the valence-band top and 3.02 eV below the conduction-band bottom. (+3/+2) lies 2.92 eV above the valence-band top and 2.54 eV below the conduction-band bottom. (+2/+1) lies 4.07 eV above the valence-band top and 1.39 eV below the conduction-band bottom. (+1/0) lies 5.05 eV above the valence-band top and 0.41 eV below the conduction-band bottom. (0/−1) lies 5.20 eV above the valence-band top and 0.26 eV below the conduction-band bottom.", "Counting from the valence-band top, the study from r²SCAN's energies, in HSE06's gap of 5.45 eV on r²SCAN's structure, has (+4/+3) at 2.59 eV; (+3/+2) at 2.93 eV; (+2/+1) at 4.01 eV; (+1/0) at 5.06 eV; (0/−1) at 5.22 eV.", "At a charge of +4, it has 4 O at 1.80 to 1.85 Å. At a charge of +3, with one unpaired electron and 77% of the atoms' spin on one Ti, it has 6 O at 1.99 to 2.12 Å. At a charge of +2, with two unpaired electrons and 71% of the atoms' spin on one Ti, it has 6 O at 2.17 Å. At a charge of +1, with three unpaired electrons and 65% of the atoms' spin on one Ti, it has 6 O at 2.25 Å. At a charge of 0, with two unpaired electrons and 55% of the atoms' spin on one Ti, it has 6 O at 2.20 to 2.27 Å.", "The defect's own relaxation in HSE06 gained 0.04 eV at +4, 0.02 eV at +3, 0.01 eV at +2, 0.01 eV at +1, 0.02 eV at 0, 0.01 eV at −1 and 0.01 eV at −2.", "At a charge of +2 the defect can capture a hole from the valence-band top, which frees 2.92 eV. The atoms then move, by 2.9 amu^½ Å in mass-weighted distance, and give 1.24 eV to phonons, so the emission peaks at 1.68 eV. Of that relaxation, 0.41 eV is the correction for the cell's size, mostly for the ions' polarisation beyond it. The motion and its forces are only those within the cell. By the forces that set off that motion, the phonons' mean energy is 56 meV, and so the Huang–Rhys factor is 22. That makes the band 0.62 eV wide at half its height in the cold, and 0.70 eV at 300 K. The two states' parabolas cross 0.57 eV up, which is the classical barrier to capture without light. Any error in HSE06's gap passes into these energies. Stiff modes rule the phonons' mean energy, so the Huang–Rhys factor is a lower bound. This isn't the light of a transition within Ti's own d or f shells, which wasn't calculated. This hybrid's light, as it's calculated here, wasn't checked against measurement.", "Where Ti has a partly filled d or f shell, its levels are less sure, since its starting structures and spins come mostly from semilocal functionals, and a hybrid too can misplace such a shell.", "The charge 0 is stable by only 0.08 eV, which is within this method's error, so it may not be stable at all. HSE06 often makes so wide a gap too narrow, by a few tenths of an eV or, in the widest, by over 2 eV, so levels may lie further from one edge or both than is given, and one just inside the true gap may be missed."], "on DD-RSH-CAM": ["Our DFT code then relaxed the perfect cell and ten of the defect's structures in DD-RSH-CAM, on the same lattice. The perfect cell's atoms hardly moved. The valence-band top and the gap of 6.73 eV are DD-RSH-CAM's by our DFT code for the crystal's own cell, whose atoms were relaxed likewise, but on a k-mesh and with its symmetry kept. That narrowed the gap by 0.01 eV. The 4f electrons of Dy are held in the core, so any band edge, level or trapping that they would bring is left out. DD-RSH-CAM's share of exact exchange falls from 100% at short range to 25% at long range, which is the inverse of the crystal's electronic permittivity, and is half way between at 0.3 Å.", "At each structure's end our DFT code searched for a lower electronic state, with the net spin free. The atoms were held in that search, so it can miss a state that is lower only once they have moved. At a charge of −2 the state that counts is that search's, with four unpaired electrons, and lies 1.95 eV below the state with no net spin from which the search began, which is part of its gain on relaxing.", "At a charge of −1 the defect was also relaxed from the structure and spin that it has in HSE06, which gave no clearly lower state that it holds tightly. Last, this hybrid relaxed the defect straight from each supplied structure. At −1 that gave the state that counts, whose gain on relaxing is from there. At 0 that gave no clearly lower state that is counted.", "With r²SCAN, VASP also relaxed the states that are stable or nearly so in a larger supercell, of 160 atoms whose images lie 15.0 Å apart, and corrected them likewise. That changed their energies by +0.02 eV at +4, +0.08 eV at +3, +0.02 eV at +2, −0.03 eV at +1, −0.03 eV at 0 and −0.02 eV at −1. One more state was run in that cell, but at a charge of −1 in a form that isn't r²SCAN's stable one, a carrier that was held in the first cell didn't stay localised there by our test, which can be too strict, so its energy is less sure. DD-RSH-CAM wasn't run in that cell, and its energies at those charges are given the same changes. Any other charge takes the change of the nearest one that was repeated. But the hybrid's state takes −0.21 eV at 0 instead, which is r²SCAN's change for another of its structures or spins.", "As the Fermi level rises through the gap, the defect's charge goes from +4 to +3, then +2, then +1, then 0, then −1, then −2. (+4/+3) lies 3.14 eV above the valence-band top and 3.59 eV below the conduction-band bottom. (+3/+2) lies 3.86 eV above the valence-band top and 2.86 eV below the conduction-band bottom. (+2/+1) lies 5.24 eV above the valence-band top and 1.49 eV below the conduction-band bottom. (+1/0) lies 5.80 eV above the valence-band top and 0.92 eV below the conduction-band bottom. (0/−1) lies 6.33 eV above the valence-band top and 0.40 eV below the conduction-band bottom. (−1/−2) lies 6.47 eV above the valence-band top and 0.26 eV below the conduction-band bottom.", "Counting from the valence-band top, the study from r²SCAN's energies, in HSE06's gap of 5.5 eV, has (+4/+3) at 2.59 eV; (+3/+2) at 2.93 eV; (+2/+1) at 4.01 eV; (+1/0) at 5.06 eV; (0/−1) at 5.22 eV. That puts (+4/+3) 2.87 eV, (+3/+2) 2.52 eV, (+2/+1) 1.44 eV, (+1/0) 0.39 eV and (0/−1) 0.23 eV below HSE06's conduction-band bottom.", "At a charge of +4, it has 4 O at 1.79 to 1.83 Å. At a charge of +3, with one unpaired electron and 80% of the atoms' spin on one Ti, it has 6 O at 1.98 to 2.11 Å. At a charge of +2, with two unpaired electrons and 75% of the atoms' spin on one Ti, it has 6 O at 2.17 Å. At a charge of +1, with three unpaired electrons and 67% of the atoms' spin on one Ti, it has 6 O at 2.25 Å. At a charge of 0, with two unpaired electrons and 55% of the atoms' spin on one Ti, it has 6 O at 2.20 to 2.27 Å.", "The defect's own relaxation in DD-RSH-CAM gained 0.10 eV at +4, 0.03 eV at +3, 0.01 eV at +2, 0.01 eV at +1, 0.59 eV at 0, 0.01 eV at −1 and 2.00 eV at −2.", "At a charge of +4 the defect can capture an electron from the conduction-band bottom, which frees 3.59 eV. The atoms then rearrange, by 28.4 amu^½ Å in mass-weighted distance, and give 1.53 eV to phonons, so the emission peaks at 2.06 eV. Of that relaxation, 0.41 eV is the correction for the cell's size, mostly for the ions' polarisation beyond it. The motion and its forces are only those within the cell. An atom moves by 1.5 Å or more, even to the nearest copy of the final structure. Any error in DD-RSH-CAM's gap passes into these energies. One pair of parabolas doesn't describe so long a move, so the phonons' energy, the Huang–Rhys factor and the barrier can't be trusted. This isn't the light of a transition within Ti's own d or f shells, which wasn't calculated. This hybrid's light, as it's calculated here, wasn't checked against measurement.", "Where Ti has a partly filled d or f shell, its levels are less sure, since its starting structures and spins come mostly from semilocal functionals, and a hybrid too can misplace such a shell. That near the conduction-band bottom, and at so high a charge, (−1/−2) may not lie in the gap at all, given the error of the correction for the cell's size.", "The charge −1 is stable by only 0.07 eV, which is within this method's error, so it may not be stable at all. In our tests on oxides of Zn, Cd or main-group metals, DD-RSH-CAM's gap was usually wider than the measured one, in nine of them by 0.7 eV on average. So this gap may be too wide, and levels may lie nearer one edge or both than is given."]}, "run_times": ["HSE06 single point, with a search for lower states, in our DFT code, 2 runs (80 to 81 atoms): 390 to 3,375 s each on 8 vCPUs (AMD EPYC).", "HSE06 relaxation, with a search for lower states, in our DFT code, 12 runs (80 to 81 atoms): 262 to 8,613 s each on 8 vCPUs (AMD EPYC, Intel Xeon).", "HSE06 band edges of the host in our DFT code (40 atoms): 62 s on 16 vCPUs (AMD EPYC).", "HSE06 relaxation of the host's own cell in our DFT code (40 atoms): 125 s on 8 vCPUs (AMD EPYC).", "HSE06 band edges of the host in our DFT code (40 atoms): 200 s on 8 vCPUs (Intel Xeon).", "DD-RSH-CAM single point, with a search for lower states, in our DFT code, 2 runs (80 to 81 atoms): 574 to 1,649 s each on 8 vCPUs (AMD EPYC, Intel Xeon).", "DD-RSH-CAM relaxation, with a search for lower states, in our DFT code, 12 runs (80 to 81 atoms): 232 to 10,761 s each on 8 vCPUs (AMD EPYC, Intel Xeon).", "DD-RSH-CAM band edges of the host in our DFT code (40 atoms): 78 s on 16 vCPUs (AMD EPYC).", "DD-RSH-CAM relaxation of the host's own cell in our DFT code (40 atoms): 244 s on 8 vCPUs (AMD EPYC).", "DD-RSH-CAM band edges of the host in our DFT code (40 atoms): 572 s on 8 vCPUs (Intel Xeon).", "HSE06 relaxation, with a search for lower states, in our DFT code (81 atoms): 27 s on one H100.", "DD-RSH-CAM relaxation, with a search for lower states, in our DFT code (81 atoms): 48 s on one H100.", "HSE06 single point of a reference in our DFT code (2 atoms): 37 s on 8 vCPUs (AMD EPYC).", "r²SCAN single point, with a search for lower states, in our DFT code, 7 runs (80 to 81 atoms): 59 to 352 s each on 8 vCPUs (AMD EPYC, AMD EPYC 9755, Intel Xeon).", "r²SCAN single point of a reference in our DFT code (2 atoms): 6 s on 8 vCPUs (AMD EPYC).", "G₀W₀ of the host in our DFT code (40 atoms): 27 s on 16 vCPUs (Intel Xeon).", "G₀W₀ of a doped supercell in our DFT code (81 atoms): 136 s on 16 vCPUs (Intel Xeon)."]}